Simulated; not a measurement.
{"formula": "YbHf(PO4)2", "space_group": "C2/m", "property": "refractive index and optical absorption", "method": {"name": "r²SCAN by independent particles, moved to HSE06's gap, without excitons, local fields, phonons or spin–orbit coupling", "program": "dft"}, "notes": ["Optical spectrum by independent particles, in the DFT code with r²SCAN, without excitons, local fields, phonons or spin–orbit coupling. Every transition is moved up by 1.89 eV, which makes the least direct gap 2.01 eV, as in HSE06. That is also its band gap.", "Coordinates of k are in the reciprocal axes of the conventional cell.", "The remaining notes are on the crystal's structure and ground state.", "r²SCAN binds trivalent Yb too weakly, by about 0.6 eV for each Yb atom beyond its usual error, and divalent YbCl₂ by 0.4, in our tests against measurement.", "r²SCAN puts ytterbium's filled 4f states too high, so the real gap may be much wider than r²SCAN's.", "With spin–orbit coupling a gap in r²SCAN is usually too narrow, so it needn't be nearer the real one than the gap without."], "caution": "Some of these results are doubtful; see the notes after them.", "values": {"refractive_index_at_589_nm": null, "onset_of_direct_absorption_at_1_per_μm_eV": null}, "structure": {"cell": {"a": 8.216, "b": 5.354, "c": 7.134, "beta": 90.91}, "sites": [["Yb", "2a", 0, 0, 0], ["Hf", "2c", 0, 0, 0.5], ["P", "4i", 0.3592, 0, 0.7369], ["O", "4i", 0.24, 0, 0.5692], ["O", "4i", 0.2803, 0, 0.925], ["O", "8j", 0.032, 0.2626, 0.2838]], "relaxed_in": "r²SCAN", "starting_structure": "a calculated one from the Alexandria database"}, "ground_state": {"method": "r²SCAN", "program": "dft", "energy_above_hull_meV_per_atom": 70, "magnetic_order": "none"}, "notes_on_the_results": {"notes": ["The unshifted direct gap is under 0.15 eV. The dipoles grow as one over that gap, and a shift doesn't shrink them, so the absorption near the edge can be far too high. So none of the figures in these notes is given as a value.", "The transition across r²SCAN's least direct gap, at the zone-boundary point k = (1, 0, 0), is forbidden or nearly so: its Kane energy 2|p|²/m is under 0.01 eV. No transition at that point up to 3.0 eV higher has a mean Kane energy of 1 eV.", "Averaged over polarisations, absorption reaches 1 per μm (10⁴ cm⁻¹) at 2.01 eV, which is at the band gap of 2.01 eV, and 10 per μm at 2.23 eV. At 589 nm (2.10 eV) it is 3.9 per μm.", "Some polarisation reaches 1 per μm at 2.01 eV, and at 2.16 eV all of them do, a spread of 0.15 eV. The first polarisation lies along c and the last nearly perpendicular to the bc plane, 79° apart.", "Up to 9 eV, the mean ε₂, smoothed by 0.1 eV, has peaks of 3.1 at 2.4 eV, 0.77 at 5.6 eV and 2.9 at 8.7 eV.", "With the ions held, the mean permittivity is 3.46 in the static limit, for a long-wave index of 1.86 and a birefringence of 0.333. At 589 nm the mean refractive index is 2.26 (1.81 along a, 1.90 along b and 2.91 along c), with a birefringence of 1.093. That photon's energy lies above the direct gap, so the index there is the real part of a complex one, and can change fast with the wavelength. The mean index doesn't rise from 656 nm to 486, where it is 2.10 and 1.75, so it has no Abbe number.", "Sunlight (AM1.5G) offers 14.4 mA/cm² above the band gap of 2.01 eV, of which a film 500 nm thick on a mirror, with no reflection at its front, absorbs 13.8. With only the radiative loss of a perfect absorber with that gap, the film's efficiency would be 21.6%.", "The shift exceeds the gap that it corrects, so the strength of the absorption near the edge is uncertain. r²SCAN misplaces the f levels of Yb, so the transitions from or to them are unreliable.", "The remaining notes are on the crystal's structure and ground state.", "Spin–orbit coupling takes the ground state's density of states at the Fermi level from 0.00 to 0.85 per eV per atom."], "on_the_method": {"known_error": "Our tests don't cover a spectrum that fails its checks."}}, "run_times": {"this_property": ["HSE06 single point with band energies (12 atoms, 108 k-points, bands at 4 k-points): 2.5 min on 16 vCPUs (Intel Xeon).", "r²SCAN single point with independent-particle optics (12 atoms, 196 k-points, 99 bands, k·p interpolation between the k-points): 60 s on 4 vCPUs (Intel Xeon).", "r²SCAN single point with independent-particle optics (12 atoms, 196 k-points, 1 k-point for the optics, 25 empty bands): 34 s on 4 vCPUs (Intel Xeon).", "Together these used 45 vCPU-minutes."]}}